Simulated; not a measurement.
{"formula": "Ag8SnSe6", "space_group": "Pmn2_1", "property": "the band gap as a Kohn–Sham gap plus an explicit derivative discontinuity", "method": {"name": "the GLLB-SC potential, starting from the crystal as relaxed in r²SCAN", "program": "GPAW 26.7.0", "run_in": "GLLB-SC", "in_general": "Kuisma and colleagues' potential (2010) models exact exchange, and jumps when an electron is added. It runs self-consistently on the ground state's structure, in any antiferromagnetic order, without spin–orbit coupling. Against measured gaps (Tran and Blaha's list, 2017), at measured cells, ours err by 0.35 eV without bias for 29 common s–p semiconductors. They average 0.8 eV too high for 19 wide-gap insulators, and 0.9 too low for four copper(I) compounds. GPAW gives the levels and the discontinuity, and our own scripts find the band edges. Any check in JDFTx uses pseudopotentials from an atomic solver of our own, since it can't read GPAW's files."}, "structure": {"cell": {"a": 8.057, "b": 7.843, "c": 11.028}, "sites": [["Ag", "2a", 0, 0.1224, 0], ["Ag", "2a", 0, 0.2096, 0.4288], ["Ag", "4b", 0.2181, 0.6663, 0.0978], ["Ag", "4b", 0.212, 0.612, 0.8244], ["Ag", "4b", 0.1921, 0.0338, 0.2226], ["Sn", "2a", 0, 0.7486, 0.475], ["Se", "2a", 0, 0.3128, 0.2031], ["Se", "2a", 0, 0.5007, 0.6225], ["Se", "2a", 0, 0.7915, 0.9561], ["Se", "2a", 0, 1.0051, 0.613], ["Se", "4b", 0.2405, 0.2538, 0.8479]], "relaxed_in": "r²SCAN", "starting_structure": "a measured one from the Crystallography Open Database"}, "values": {"band_gap_in_GLLB-SC_in_eV": 0.48, "excess_of_the_least_direct_gap_over_the_band_gap_in_GLLB-SC_in_eV": 0}, "notes_on_the_results": {"notes": ["Band gap in GLLB-SC, by GPAW, on the structure that r²SCAN gave: 0.48 eV, direct, at Γ.", "The Kohn–Sham levels lie 0.33 eV apart, and the derivative discontinuity raises the empty ones by 0.15 eV.", "Band gap in r²SCAN itself, by our DFT code in the ground state: 0.37 eV, direct, at Γ."]}, "run_times": {"this_calculation": ["GPAW, GLLB-SC ground state and band-edge search (30 atoms, 36 k-points): 24 min on 16 vCPUs (Intel Xeon)."]}}